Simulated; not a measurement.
{"formula": "LaCuOTe", "space_group": "P4/nmm", "property": "Bader charges", "method": {"name": "r²SCAN, with Bader's analysis of the density", "program": "our DFT code", "known_error": "In our tests on over 100 crystals, our DFT code's and VASP's mean charges of an element differed by 0.01 e in the median, and by about 0.3 e at most, in perchlorates, where our DFT code's match a calculation with all the electrons."}, "notes": ["A Bader charge is not an oxidation state: in a salt it's usually smaller, and in an alloy it also counts how the atoms share the space.", "Our own script averages the atoms' charges, and gives any maximum of the density on a bond between two like atoms of a non-metal or metalloid to those atoms.", "The values leave out spin–orbit coupling.", "The remaining notes are on the crystal's structure and ground state.", "r²SCAN puts Cu's and Ag's filled d levels too high, so such a compound's gap is typically 0.6 to 1.1 eV too narrow, and can close.", "With spin–orbit coupling a gap in r²SCAN is usually too narrow, so it needn't be nearer the real one than the gap without."], "values": {"mean_charges_e": {"La": 2.02, "Cu": 0.23, "O": -1.36, "Te": -0.89}, "mean_basin_volumes_Å3": {"La": 20.0, "Cu": 14.8, "O": 13.6, "Te": 33.4}}, "structure": {"origin_choice": 2, "cell": {"a": 4.178, "c": 9.378}, "sites": [["La", "2c", 0.25, 0.25, 0.3737], ["Cu", "2a", 0.75, 0.25, 0], ["O", "2b", 0.75, 0.25, 0.5], ["Te", "2c", 0.25, 0.25, 0.8266]], "relaxed_in": "r²SCAN", "starting_structure": "a calculated one from the Materials Project"}, "ground_state": {"method": "r²SCAN", "program": "our DFT code", "energy_above_hull_meV_per_atom": 9, "magnetic_order": "none"}, "run_times": {"this_property": ["Our DFT code, r²SCAN single point with Bader charges (8 atoms, 256 k-points): 12 s on 4 vCPUs (AMD EPYC)."]}}